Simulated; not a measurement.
{"material": "amorphous SiO₂/largely crystalline HfO₂ with an oxide layer of 75% Ti and 25% Ge", "family": "dipole layers between amorphous silica and largely crystalline hafnia", "design": {"dopant": "Ti", "codopant": "Ge", "share": 25}, "added_cations_1e14_per_cm2": {"Ge": 1.81, "Ti": 5.44}, "method": "Learned potentials made this structure. NEP89 quenched the two films, and PET-MAD relaxed them, and then, with every mass set to 25 u, melted the middle of the stack at 5000 K, held it at 3200 K for 4.5 ps, cooled it to 1400 K in 9 ps and then to 100 K, and relaxed it. r²SCAN at 500 eV (PAW, Γ point, dipole correction) then relaxed it for up to 12 steps, towards 0.12 eV/Å. Atoms tagged 0 stayed where the potentials put them, and those tagged 2 moved as one body. The undoped stacks' and crystalline oxides' values were calculated beforehand in the DFT code, with the same PAW files. A threshold shift is the vacuum step of a blank, which is the same stack with a layer of HfO₂, less this stack's.", "check_against_measurements": "This method missed its check: for six elements, differences between mean shifts were 0.32 V off, where 0.25 was allowed and predicting no change gives 0.44. That supports a large change's direction, and not its size. The other quantities are unchecked. No measured shift was compared for Ge. Measured with Ti alone, in other stacks: about +0.25 V for 1 nm of its oxide (Maeng et al., Applied Physics Letters 96, 082905, 2010).", "limits": "There is no silicon channel, gate metal or fixed charge, and the layer was put at the interface by hand. The potentials have no explicit long-range electrostatics. PET-MAD's energies favour large dipoles more than r²SCAN's do, so it probably exaggerates differences between layers. The slab's free faces can set its gap. The melt's height is fixed by an assumed volume for each oxide, which the added thickness mostly repeats.", "note": "This is one small glass. Its step scatters from glass to glass by 0.6 to 1.2 V, depending on the layer, so only the mean of many is a prediction. A state's shares are as the DFT code divides it among the atoms, and another division would give other shares.", "zero_of_the_shifts": "The blank only adds HfO₂ to HfO₂, which should shift nothing, yet its vacuum step lies 0.26 ± 0.05 V from that of the stack with no layer, for an unknown cause. So the zero of these shifts is unsure by about that much, and those from the blank were mostly more negative than the measured ones. This layer's mean shift is negative from the blank and positive from the stack with no layer, so the calculation doesn't show which way it moves a threshold.", "threshold_shift_of_all_cells_V": {"mean": -0.078, "standard_error": 0.054, "cells": 124, "mean_from_the_stack_with_no_layer": 0.187}, "r2SCAN": {"vacuum_step_hafnia_less_silica_eV": -1.152, "slab_gap_eV": 3.157, "highest_filled_state_shares": {"O": 0.93, "Si": 0.0, "Hf": 0.04, "Ge": 0.0, "Ti": 0.02}, "lowest_empty_state_shares": {"O": 0.22, "Si": 0.01, "Hf": 0.03, "Ge": 0.0, "Ti": 0.75}, "threshold_shift_V": -0.213, "largest_force_left_eV_per_angstrom": 0.097, "dopants": {"Ge": {"effective_coordination_number": 3.98, "oxygen_bond_angstrom": 1.751, "share_of_its_oxygens_on_Si": 0.5, "share_of_its_oxygens_on_Hf": 0.38}, "Ti": {"effective_coordination_number": 4.54, "oxygen_bond_angstrom": 1.879, "share_of_its_oxygens_on_Si": 0.35, "share_of_its_oxygens_on_Hf": 0.52}}, "Si_O_Si_bridges": 42, "oxygens_on_one_Si": 12, "O_O_bonds": 0}, "structure_from_the_learned_potentials": {"cell_angstrom": [10.5, 10.5, 29.0], "elements": "O O O O O Si Si O Si Si Si Si O O O O O O Si O O O Si O Si Si O Si Si O O O O O O Si O O O O Si O O O O Si Si Si O O O Si Si Si O O O O O O O Si O O O Si O O Si Si O O Hf O O O Hf Hf O O O O Hf O O Hf O O Hf O Hf O O O Hf O O O O O Hf Hf O O O O O O O Hf O O O O O O O Hf Hf Hf Hf O O O O O Hf O O Hf Hf O O Hf Hf O O Hf Hf O Hf Hf O O Ge O O O O O Ti O Ti Ti O O Ti Ge O O O O O O Ti Ti O O", "tags": "000111011101001011000011101100111010001100010100101011000010011110001111122112112121112111222211122221122222211211121122211122222212112112111221111111111111111111111111", "positions_angstrom": [[0.65, 7.372, 8.651], [7.923, 1.244, 8.879], [8.606, 9.774, 5.866], [1.842, 4.2, 17.732], [5.023, 4.175, 17.979], [7.678, 6.845, 10.052], [7.054, 9.508, 6.309], [6.25, 7.235, 10.676], [8.541, 2.69, 9.131], [4.971, 6.566, 11.368], [3.577, 5.791, 7.241], [6.409, 7.183, 13.95], [9.646, 9.429, 8.174], [1.666, 3.479, 5.314], [8.676, 8.084, 10.037], [0.365, 2.667, 7.412], [10.057, 2.386, 9.563], [3.526, 7.163, 10.822], [6.63, 6.561, 7.044], [2.725, 1.775, 6.936], [2.504, 6.864, 6.642], [7.392, 6.573, 8.489], [3.209, 9.857, 13.213], [1.714, 2.431, 10.868], [6.947, 0.676, 14.226], [6.426, 0.661, 8.617], [5.688, 0.598, 10.11], [8.632, 4.254, 11.601], [10.016, 9.482, 6.606], [9.395, 3.806, 5.542], [10.201, 3.918, 11.974], [8.451, 5.728, 10.94], [3.224, 8.554, 14.175], [0.58, 0.2, 6.423], [6.761, 0.681, 12.618], [1.262, 1.297, 7.426], [8.175, 3.65, 7.855], [7.003, 2.709, 5.615], [7.936, 3.312, 10.486], [4.571, 5.053, 10.817], [0.353, 3.848, 6.266], [1.536, 0.612, 8.854], [5.041, 6.431, 7.333], [4.546, 9.884, 12.285], [3.737, 4.37, 6.496], [0.444, 9.62, 11.901], [5.783, 1.675, 5.925], [3.136, 2.977, 5.93], [7.747, 4.053, 12.928], [4.432, 2.27, 5.197], [0.946, 8.334, 15.895], [7.929, 3.869, 6.268], [3.108, 5.648, 10.263], [0.708, 1.416, 10.121], [6.676, 9.743, 7.882], [6.801, 7.912, 6.139], [5.627, 1.62, 7.559], [6.175, 0.134, 5.483], [5.827, 8.182, 15.032], [0.434, 5.36, 6.882], [0.163, 8.031, 6.189], [10.1, 8.392, 9.35], [0.496, 8.653, 10.643], [7.557, 4.052, 16.466], [10.441, 0.523, 11.248], [0.928, 6.899, 7.095], [2.892, 5.455, 8.673], [7.207, 5.324, 6.157], [5.369, 0.693, 11.723], [1.318, 3.726, 11.782], [1.826, 5.062, 11.027], [2.186, 3.487, 13.15], [9.303, 1.751, 15.963], [1.59, 0.248, 21.79], [10.334, 8.354, 23.8], [6.95, 6.683, 20.198], [6.99, 7.971, 18.615], [3.337, 1.665, 22.273], [1.982, 9.822, 12.225], [8.871, 7.836, 15.768], [6.838, 0.295, 23.744], [3.303, 10.193, 16.543], [10.335, 6.914, 22.276], [5.267, 6.626, 12.952], [7.026, 4.27, 19.521], [8.802, 5.356, 19.795], [5.085, 8.028, 21.986], [1.474, 6.693, 18.129], [1.699, 0.291, 19.599], [6.826, 9.55, 19.96], [5.086, 9.501, 23.375], [8.597, 5.5, 21.79], [3.336, 0.296, 23.746], [8.583, 8.026, 21.988], [3.384, 2.911, 18.306], [3.386, 1.555, 20.078], [8.301, 10.359, 14.731], [6.832, 8.354, 23.803], [5.086, 2.78, 21.983], [6.838, 5.544, 23.745], [5.086, 4.251, 23.373], [1.462, 5.271, 19.633], [6.632, 6.696, 17.03], [10.339, 5.545, 23.75], [3.336, 5.546, 23.748], [3.337, 8.356, 23.8], [8.597, 0.248, 21.79], [1.588, 5.498, 21.791], [10.338, 0.294, 23.748], [10.364, 7.876, 17.517], [10.286, 4.126, 19.586], [8.586, 2.777, 21.988], [3.123, 6.664, 20.169], [10.33, 1.007, 20.069], [5.702, 9.49, 17.709], [1.586, 8.026, 21.989], [10.415, 3.297, 15.619], [3.058, 7.932, 18.572], [3.335, 6.916, 22.275], [6.834, 6.915, 22.276], [1.586, 9.501, 23.375], [6.877, 1.588, 19.979], [8.696, 6.643, 18.211], [2.993, 2.601, 15.778], [5.091, 0.252, 21.79], [10.338, 3.104, 23.797], [8.587, 9.5, 23.375], [6.834, 3.105, 23.799], [1.589, 2.777, 21.986], [1.589, 4.25, 23.375], [8.502, 0.301, 19.551], [3.338, 3.104, 23.799], [8.848, 9.194, 18.366], [5.07, 5.438, 19.647], [6.835, 1.667, 22.274], [10.373, 6.654, 20.222], [10.169, 9.061, 13.198], [8.59, 4.25, 23.374], [5.171, 0.204, 19.57], [5.096, 1.645, 18.086], [6.695, 2.915, 18.142], [10.338, 1.664, 22.273], [5.087, 5.501, 21.789], [1.173, 9.144, 18.604], [2.395, 7.537, 15.388], [7.592, 2.108, 14.762], [0.355, 0.6, 15.796], [4.481, 1.949, 12.274], [8.387, 1.59, 17.772], [5.179, 3.539, 14.34], [4.899, 9.367, 16.091], [7.652, 7.965, 13.224], [3.605, 2.56, 13.834], [8.048, 5.977, 16.395], [3.3, 4.212, 19.844], [7.116, 5.861, 14.654], [6.872, 3.928, 14.511], [8.846, 8.722, 14.27], [3.664, 7.699, 16.611], [4.999, 7.223, 18.793], [1.92, 1.435, 17.935], [2.952, 0.724, 14.112], [10.121, 5.771, 16.499], [2.06, 5.844, 15.097], [2.15, 0.972, 16.054], [0.996, 4.702, 16.159], [3.487, 9.573, 19.657], [5.639, 0.325, 15.075]]}, "structure_after_r2SCAN": {"cell_angstrom": [10.5, 10.5, 29.0], "elements": "O O O O O Si Si O Si Si Si Si O O O O O O Si O O O Si O Si Si O Si Si O O O O O O Si O O O O Si O O O O Si Si Si O O O Si Si Si O O O O O O O Si O O O Si O O Si Si O O Hf O O O Hf Hf O O O O Hf O O Hf O O Hf O Hf O O O Hf O O O O O Hf Hf O O O O O O O Hf O O O O O O O Hf Hf Hf Hf O O O O O Hf O O Hf Hf O O Hf Hf O O Hf Hf O Hf Hf O O Ge O O O O O Ti O Ti Ti O O Ti Ge O O O O O O Ti Ti O O", "tags": "000111011101001011000011101100111010001100010100101011000010011110001111122112112121112111222211122221122222211211121122211122222212112112111221111111111111111111111111", "positions_angstrom": [[0.65, 7.372, 8.651], [7.923, 1.244, 8.879], [8.606, 9.774, 5.866], [2.037, 4.484, 17.595], [5.249, 4.513, 17.833], [7.703, 6.909, 10.027], [7.054, 9.508, 6.309], [6.281, 7.356, 10.619], [8.534, 2.694, 9.129], [5.003, 6.702, 11.324], [3.577, 5.791, 7.241], [6.547, 7.412, 13.813], [9.646, 9.429, 8.174], [1.666, 3.479, 5.314], [8.727, 8.122, 10.045], [0.365, 2.667, 7.412], [10.056, 2.422, 9.548], [3.557, 7.268, 10.752], [6.63, 6.561, 7.044], [2.725, 1.775, 6.936], [2.504, 6.864, 6.642], [7.392, 6.573, 8.489], [3.318, 10.043, 13.121], [1.748, 2.532, 10.796], [7.096, 0.927, 14.119], [6.426, 0.661, 8.617], [5.694, 0.667, 10.082], [8.674, 4.314, 11.542], [10.016, 9.482, 6.606], [9.395, 3.806, 5.542], [10.241, 3.985, 11.909], [8.472, 5.776, 10.883], [3.332, 8.718, 14.03], [0.58, 0.2, 6.423], [6.906, 0.913, 12.512], [1.262, 1.297, 7.426], [8.175, 3.65, 7.855], [7.003, 2.709, 5.615], [7.942, 3.34, 10.479], [4.608, 5.17, 10.822], [0.353, 3.848, 6.266], [1.536, 0.612, 8.854], [5.041, 6.431, 7.333], [4.697, 10.053, 12.273], [3.737, 4.37, 6.496], [0.59, 9.734, 11.841], [5.783, 1.675, 5.925], [3.136, 2.977, 5.93], [7.817, 4.195, 12.886], [4.432, 2.27, 5.197], [1.156, 8.553, 15.812], [7.929, 3.869, 6.268], [3.144, 5.733, 10.249], [0.737, 1.487, 10.094], [6.676, 9.743, 7.882], [6.801, 7.912, 6.139], [5.627, 1.62, 7.559], [6.175, 0.134, 5.483], [6.019, 8.457, 14.88], [0.434, 5.36, 6.882], [0.163, 8.031, 6.189], [10.143, 8.427, 9.355], [0.572, 8.732, 10.61], [7.734, 4.351, 16.34], [10.488, 0.61, 11.238], [0.928, 6.899, 7.095], [2.892, 5.455, 8.673], [7.207, 5.324, 6.157], [5.475, 0.864, 11.688], [1.361, 3.813, 11.734], [1.86, 5.173, 11.02], [2.228, 3.595, 13.1], [9.484, 1.973, 15.827], [1.84, 0.663, 21.617], [10.584, 8.768, 23.627], [7.208, 7.074, 20.031], [7.236, 8.344, 18.447], [3.587, 2.08, 22.101], [2.135, 10.024, 12.067], [9.051, 8.069, 15.629], [7.089, 0.71, 23.572], [3.466, 10.376, 16.489], [10.585, 7.328, 22.104], [5.353, 6.819, 12.895], [7.264, 4.655, 19.363], [9.042, 5.732, 19.64], [5.336, 8.443, 21.814], [1.751, 7.012, 17.974], [1.937, 0.625, 19.466], [7.061, 9.932, 19.784], [5.337, 9.916, 23.202], [8.848, 5.914, 21.618], [3.586, 0.711, 23.573], [8.833, 8.44, 21.816], [3.611, 3.254, 18.156], [3.62, 1.935, 19.914], [8.449, 10.582, 14.582], [7.083, 8.769, 23.63], [5.336, 3.194, 21.81], [7.088, 5.959, 23.573], [5.337, 4.666, 23.201], [1.712, 5.632, 19.484], [6.843, 7.005, 16.912], [10.589, 5.96, 23.577], [3.587, 5.961, 23.575], [3.587, 8.77, 23.628], [8.848, 0.663, 21.618], [1.839, 5.913, 21.618], [10.589, 0.708, 23.575], [10.604, 8.181, 17.456], [10.532, 4.506, 19.485], [8.837, 3.192, 21.815], [3.36, 7.054, 20.007], [10.576, 1.375, 19.898], [5.934, 9.82, 17.527], [1.836, 8.441, 21.817], [10.589, 3.508, 15.482], [3.302, 8.298, 18.401], [3.585, 7.331, 22.102], [7.084, 7.33, 22.104], [1.837, 9.916, 23.203], [7.112, 1.973, 19.826], [8.914, 7.004, 18.054], [3.177, 2.797, 15.655], [5.341, 0.667, 21.617], [10.589, 3.519, 23.625], [8.837, 9.915, 23.203], [7.085, 3.52, 23.626], [1.84, 3.191, 21.813], [1.839, 4.665, 23.202], [8.747, 0.673, 19.39], [3.589, 3.519, 23.627], [9.091, 9.56, 18.211], [5.317, 5.81, 19.476], [7.086, 2.082, 22.102], [10.609, 7.068, 20.021], [10.389, 9.19, 13.177], [8.84, 4.665, 23.202], [5.407, 0.57, 19.412], [5.331, 1.981, 17.912], [6.916, 3.266, 18.015], [10.588, 2.078, 22.101], [5.338, 5.916, 21.616], [1.404, 9.466, 18.504], [2.578, 7.724, 15.283], [7.717, 2.337, 14.709], [0.523, 0.802, 15.725], [4.59, 2.126, 12.208], [8.6, 1.923, 17.636], [5.285, 3.773, 14.279], [5.087, 9.623, 15.951], [7.792, 8.179, 13.062], [3.723, 2.754, 13.76], [8.255, 6.29, 16.259], [3.545, 4.59, 19.675], [7.259, 6.112, 14.534], [6.973, 4.171, 14.472], [8.972, 8.932, 14.132], [3.894, 7.914, 16.452], [5.242, 7.598, 18.665], [2.151, 1.744, 17.802], [3.07, 0.898, 14.033], [10.314, 5.995, 16.42], [2.239, 6.044, 14.961], [2.32, 1.169, 15.978], [1.161, 4.927, 16.027], [3.738, 9.944, 19.493], [5.76, 0.59, 14.929]]}, "run_times": ["melt and quench of 2 cells with the learned potential PET-MAD, 64 runs (168 atoms): 2,078 to 5,121 s each on 4 vCPUs (AMD EPYC, Intel Xeon).", "r²SCAN relaxation, 128 runs (168 atoms): 101 to 669 s each on 16 vCPUs (AMD EPYC, Intel Xeon).", "HSE06 single point, 4 runs (168 atoms): 376 to 597 s each on 16 vCPUs (AMD EPYC)."]}